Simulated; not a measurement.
{"formula": "YCuO2", "space_group": "R-3m", "property": "point defect", "of": {"defect": "Cl on O's site"}, "method": {"name": "r²SCAN supercell at one k-point, searched from several starting structures in PBEsol, corrected for its size, and set against HSE06's band edges", "program": "VASP 6.6.1, with our DFT code for the band edges and the permittivity, and pydefect 0.10.1 for the correction", "known_error": "Twenty donors' levels were 0.15 eV from measured ones on average, but the seven deeper than 0.1 eV were 0.4 off and the worst 1.4; formation energies were 0.5 eV off for Schottky and Frenkel pairs, nearly all in halides, and a like calculation of neutral oxygen vacancies was 0.8 eV off."}, "notes": ["Charges from +1 to −3 were calculated, in a supercell of 64 atoms whose images lie 9.9 Å apart. There, at one mean-value k-point, away from Γ, VASP relaxed 16 defect structures with PBEsol, and then, with r²SCAN, the best at each charge that the defect held. A relaxation stops, often at its first step in the second functional, once it is predicted to gain under 4 meV more in the first or 8 meV in the second, and that gain is counted. One that runs out of steps may have up to 50 meV left. The size correction (after Kumagai and Oba) uses a static permittivity of 7.7 to 11.7 by axis.", "Cl₂ and O₂ are taken as no richer than at 1000 K and 1 bar, and all else is at 0 K.", "The remaining notes are on the crystal's structure and ground state.", "r²SCAN binds monovalent Cu in oxides too weakly against divalent Cu and the metal, by about 0.1 eV for each Cu atom in our test against measurement. So it makes Cu₂O unstable against CuO and Cu, though the real one is stable.", "r²SCAN puts Cu's and Ag's filled d levels too high, so such a compound's gap is typically 0.8 to 1.5 eV too narrow, and can close."], "caution": "Some of these results are doubtful; see the notes after them.", "structure": {"cell": {"a": 3.533, "c": 17}, "sites": [["Y", "3a", 0, 0, 0], ["Cu", "3b", 0, 0, 0.5], ["O", "6c", 0, 0, 0.3936]], "relaxed_in": "r²SCAN", "starting_structure": "a calculated one from the Materials Project"}, "values": {"host_band_gap_eV": 3.92, "stable_charges": [1, 0, -1], "further_charges_may_be_stable": true, "transition_levels": [{"charges": "+1/0", "above_valence_band_eV": 2.67, "below_conduction_band_eV": 1.25}, {"charges": "0/-1", "above_valence_band_eV": 2.83, "below_conduction_band_eV": 1.09}], "formation_energy_with_fermi_level_at_valence_band_top_eV": {"+1": 0.46, "0": 3.13, "-1": 5.96}, "formation_energy_with_fermi_level_in_mid_gap_eV": 2.42, "growth_for_these_energies": {"favours_the_defect": "most", "chemical_potentials_from_elements_at_0_K_eV": {"Cl": -1.42, "O": -1.54}, "in_equilibrium_with": ["the phases into which the crystal would decompose, in its place", "elemental Cu", "solid YOCl from the Materials Project"]}, "unpaired_electrons": {"+1": 0, "0": 1, "-1": 0}, "capture_of_a_carrier": {"charge_before": 0, "captures": "hole", "zero_phonon_line_eV": 2.67, "relaxation_energy_eV": 0.77, "mean_phonon_energy_meV": 47, "huang_rhys_factor": null, "classical_barrier_to_nonradiative_capture_eV": 1.18, "emission_peak_if_radiative_eV": 1.9, "emission_width_at_300_K_eV": 0.53}}, "ground_state": {"method": "r²SCAN", "program": "our DFT code", "energy_above_hull_meV_per_atom": 21, "magnetic_order": "none"}, "notes_on_the_results": {"notes": ["Aligned by the mean electrostatic potential, HSE06's valence-band top lies 0.73 eV below r²SCAN's, and its conduction-band bottom 0.23 eV above r²SCAN's, whose gap is 2.95 eV with the supercell's settings. Unless it is said below, a deep level stays put while those edges move, so its depth changes by that edge's shift.", "At a charge of +1, it has 1 Cu at 2.24 Å and 3 Y at 2.74 to 2.85 Å, where O had 1 Cu at 1.81 Å and 3 Y at 2.28 Å, and lies 0.6 Å off the site, and one Cu atom has moved 1.4 Å off its site. At a charge of 0, with one unpaired electron and 58% of the atoms' spin on three Cu, it has 1 Cu at 2.30 Å and 3 Y at 2.71 to 2.89 Å, where O had 1 Cu at 1.81 Å and 3 Y at 2.28 Å, and lies 0.7 Å off the site, and one Cu atom has moved 1.3 Å off its site. At a charge of −1, it has 1 Cu at 2.28 Å and 3 Y at 2.70 to 2.91 Å, where O had 1 Cu at 1.81 Å and 3 Y at 2.28 Å, and lies 0.7 Å off the site, and one Cu atom has moved 1.2 Å off its site. At a charge of −3, it has 1 Cu at 2.26 Å and 3 Y at 2.70 to 2.94 Å, where O had 1 Cu at 1.81 Å and 3 Y at 2.28 Å, and lies 0.7 Å off the site, and one Cu atom has moved 1.1 Å off its site.", "These energies put the crystal 21 meV per atom above its competing phases of other formulas, which is within the functional's error, so it is taken as level with them, which narrows the chemical potentials' range or fixes them.", "At a charge of 0 the defect can capture a hole from the valence-band top, which frees 2.67 eV. The atoms then move, by 5.4 amu^½ Å in mass-weighted distance, and give 0.77 eV to phonons, so the emission peaks at 1.90 eV. Of that relaxation, 0.20 eV is the correction for the cell's size, mostly for the ions' polarisation beyond it. The motion and its forces are only those within the cell. By the forces that set off that motion, the phonons' mean energy is 47 meV, and so the Huang–Rhys factor is 16. That makes the band 0.45 eV wide at half its height in the cold, and 0.53 eV at 300 K. The two states' parabolas cross 1.2 eV up, which is the classical barrier to capture without light. Any error in HSE06's gap passes into these energies. Stiff modes rule the phonons' mean energy, and far softer ones the atoms' motion, so that Huang–Rhys factor can't be trusted. The hole is taken from its band's edge, though by this method it first traps itself in this crystal, by 0.17 eV, which would lower the zero-phonon line by as much. In our tests in GaN, this method's emission peaks were 0.15 to 0.9 eV too low.", "At a charge of −3, but for the move of the conduction-band bottom to HSE06's, electrons are bound hardly more deeply than in the perfect crystal, if at all, and may lie on the host. So that charge isn't counted. Whether a charge more negative than −1 is stable isn't known, since that turns on an energy that this method can't give.", "These numbers aren't settled, and are only for information. With the Fermi level at the valence-band top, the formation energy came out at 9.50 eV at a charge of −2 and 12.76 eV at −3. Counted from the valence-band top, the runs put the level (−1/−3) at 3.40 eV.", "The charge 0 is stable by only 0.08 eV, which is within this method's error, so it may not be stable at all. Only the nearest neighbours are listed, so longer bonds may be left out. HSE06 often makes so wide a gap too narrow, by a few tenths of an eV or, in the widest, by over 2 eV, so levels may lie further from one edge or both than is given, and one just inside the true gap may be missed. The edges' error also passes into the formation energies of charged states, and of those with a shallow or localised carrier.", "Another form of this crystal is 1 meV per atom lower, so this one may be unstable to a distortion that this supercell can't hold."]}, "run_times": {"this_property": ["Our DFT code, r²SCAN single point (4 atoms, 196 k-points): 4 s on 4 vCPUs (AMD EPYC).", "Our DFT code, HSE06 single point with band energies, 2 runs (4 atoms, 196 k-points): 15 s (bands at 1 k-point) and 17 s (bands at 3 k-points) on 16 vCPUs (AMD EPYC).", "Our DFT code, r²SCAN single point with band energies (4 atoms, 320 k-points, bands at 4 k-points): 4 s on 4 vCPUs (AMD EPYC).", "Our DFT code, r²SCAN DFPT Γ-point phonons, permittivity and Born charges with their ground state (4 atoms, 256 k-points, further k-points of its own for the field's response): 19 s on 4 vCPUs (AMD EPYC).", "pydefect, finite-size charge corrections, 19 runs: 2 to 6 s each on 4 vCPUs (AMD EPYC), summing to 60 s.", "Its runs, timed or not, include those on the perfect crystal, and any on an element, but not those behind its hull of competing phases."]}}